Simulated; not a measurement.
{"formula": "V3Au", "space_group": "Cmmm", "property": "magnetic ground state among collinear orders", "method": {"name": "r²SCAN", "program": "dft", "known_error": "On metals of V to Ni other than oxides and halides in our tests, it told rightly whether a magnet has a net moment or is an antiferromagnet in 82 of 96, made strong magnets' net moments 14% too large on average, and gave moments to 13 of 22 that have no magnetic order. Its competing phases and elements may have used any of our builds. Put on one zero, their energies agreed within 0.13 meV per atom in nine of ten, but about one magnetic run in fifty ended in another state."}, "notes": ["The moments are spins alone, and a site's is that within a sphere whose radius is about 0.4 of its atom's shortest bond.", "A label such as V2 counts that element's sites, in the structure's order.", "The values with spin–orbit coupling rest on a further run, with no atom moved and the spins started along c. All the others leave it out.", "Plain r²SCAN's moments in the antiferromagnetic metals that we tested were about right where the measured ones are large, but 1 to 2 μB too high where those are about 2 μB or less. Plain r²SCAN also gives moments, small or large, to many metals that have no magnetic order."], "caution": "Some of these results are doubtful; see the notes after them.", "structure": {"cell": {"a": 3.197, "b": 4.293, "c": 8.499}, "sites": [["V", "2a", 0, 0, 0], ["V", "4l", 0, 0.5, 0.234], ["Au", "2d", 0, 0, 0.5]], "relaxed_in": "r²SCAN", "starting_structure": "a guess, made by putting other elements into another crystal's structure, and relaxing or resizing it with learned potentials"}, "values": {"magnetic_order": "antiferromagnetic", "kind_of_order_is_decided_in_this_method": true, "net_moment_μB_per_formula_unit": 0.0, "site_moments_μB": {"V2": [1.12, -1.12]}, "with_spin_orbit": {"sizes_of_spin_moments_μB": {"V": {"from": 0.0, "to": 1.11}}}, "without_it_on_the_same_k_points": {"sizes_of_spin_moments_μB": {"V": {"from": 0.0, "to": 1.12}}}, "list_of_orders": [{"order": "the ground state's order (spins opposed in half of the V2–V2 pairs at 2.65 Å and none at 4.51 Å)", "energy_meV_per_magnetic_atom": -10.3}, {"order": "spins opposed in half of the V2–V2 pairs at 2.65 Å and all at 4.51 Å", "energy_meV_per_magnetic_atom": -7.1}, {"order": "spins opposed in all of the V1–V2 pairs at 2.55 Å, all of the V2–V2 pairs at 2.65 Å and all at 4.51 Å (0.4 μB on only 5/6 of the V)", "energy_meV_per_magnetic_atom": -0.6}, {"order": "parallel spins (0.1 μB on V)", "energy_meV_per_magnetic_atom": 0}]}, "ground_state": {"method": "r²SCAN", "program": "dft", "energy_above_hull_meV_per_atom": 108}, "notes_on_the_results": {"notes": ["By their coarse meshes of k-points, the list's energies can be several meV off.", "The crystal lies 108 meV per atom above another structure of this formula, one from the Materials Project in space group Pm-3n.", "Spins are opposed in half of the V2–V2 pairs at 2.68 Å and in all at 3.20 Å. The spins form alternating (110) layers, 2.6 Å apart.", "This is the lowest state found from 15 collinear starts. The list's distances and energies, per magnetic atom, are from rougher runs with fewer k-points, on the structure relaxed from parallel spins. With the two compared states relaxed and with the full k-points, this state lies 19.8 meV per magnetic atom below parallel spins. The list leaves out further states, from +0.4 up. The atoms that count as magnetic here are 2/3 of the V.", "In its magnetic order, a distortion strains the crystal by up to 0.5%, which is averaged out in the structure that is given."]}}